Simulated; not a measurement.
{"formula": "Pd2Ga2Al", "space_group": "P-3m1", "property": "phonon spectrum", "method": {"name": "harmonic phonons by finite displacements in r²SCAN", "program": "The DFT code for the forces and phonopy 4.13 for the interpolation, with our own scripts for the force constants and sums", "known_error": "In our tests on crystals that r²SCAN makes metals without moments, the entropy at 298 K was typically 2% from the measured one and at worst 13% too low (13 crystals), the highest optical frequency at Γ, without any longitudinal shift, typically 4% and at worst 14% (14), and the zone's boundary wasn't tested."}, "notes": ["The force constants are from frozen waves at 13 distinct wavevectors, on a superlattice that is at least 16 Å across.", "The electrons are smeared by 0.15 eV, which weakens any anomaly that comes from the Fermi surface.", "The sums over the modes are given whether or not the crystal survives to each temperature, and leave out anharmonicity, thermal expansion and the electrons' part.", "The k-points can move a metal's low modes far: in our tests a denser mesh raised one by half in one metal, and made a large imaginary one real in another.", "An instability that the Fermi surface causes between the calculated wavevectors could be missed, as could a weak one to a uniform strain.", "The Debye temperature is that of a Debye spectrum with the same mean frequency, and can lie far from the usual one, which rests on the sound waves.", "The dispersion's lines are in the reciprocal axes of the conventional cell, and run from Γ up to the wave that doubles the primitive cell. A point with * is interpolated, which is least sure for the lowest branches, and can make a real mode imaginary."], "structure": {"cell": {"a": 4.239, "c": 5.148}, "sites": [["Pd", "2d", "1/3", "2/3", 0.1504], ["Ga", "2d", "1/3", "2/3", 0.6404], ["Al", "1a", 0, 0, 0]], "relaxed_in": "r²SCAN", "starting_structure": "a calculated one from the Alexandria database"}, "values": {"has_imaginary_modes": false, "highest_frequency_cm-1": 327, "optical_frequencies_at_gamma_cm-1": [115, 115, 118, 118, 140, 163, 169, 169, 225, 229, 303, 303], "frequencies_at_zone_boundary_cm-1": {"A": [51, 51, 88, 88, 141, 149, 149, 153, 158, 158, 172, 208, 211, 304, 304], "M": [79, 89, 108, 113, 115, 118, 127, 136, 154, 160, 161, 231, 231, 309, 327], "L": [86, 88, 105, 111, 122, 124, 130, 144, 149, 177, 179, 209, 211, 309, 326]}, "dispersion_cm-1": {"(ζ, 0, 0)": {"ζ = 0": [0, 0, 0, 115, 115, 118, 118, 140, 163, 169, 169, 225, 229, 303, 303], "ζ = 1/8*": [26, 30, 55, 113, 114, 118, 121, 139, 164, 165, 167, 226, 229, 304, 310], "ζ = 1/4": [52, 55, 96, 113, 115, 117, 125, 135, 157, 161, 165, 228, 231, 306, 321], "ζ = 3/8*": [72, 76, 113, 114, 114, 117, 125, 138, 155, 156, 163, 230, 232, 308, 326], "ζ = 1/2": [79, 89, 108, 113, 115, 118, 127, 136, 154, 160, 161, 231, 231, 309, 327]}, "(ζ, ζ, 0)": {"ζ = 0": [0, 0, 0, 115, 115, 118, 118, 140, 163, 169, 169, 225, 229, 303, 303], "ζ = 1/6*": [58, 64, 103, 110, 117, 119, 125, 135, 151, 164, 165, 229, 231, 307, 323], "ζ = 1/4": [83, 86, 104, 111, 116, 124, 125, 137, 137, 162, 172, 230, 231, 311, 324], "ζ = 1/3*": [93, 101, 101, 102, 122, 122, 129, 130, 130, 161, 179, 230, 230, 317, 317], "ζ = 1/2": [79, 89, 108, 113, 115, 118, 127, 136, 154, 160, 161, 231, 231, 309, 327]}, "(0, 0, ζ)": {"ζ = 0": [0, 0, 0, 115, 115, 118, 118, 140, 163, 169, 169, 225, 229, 303, 303], "ζ = 1/8*": [18, 18, 47, 106, 106, 127, 127, 143, 166, 168, 168, 223, 228, 304, 304], "ζ = 1/4": [34, 34, 89, 97, 97, 136, 136, 151, 165, 165, 170, 218, 224, 304, 304], "ζ = 3/8*": [46, 46, 91, 91, 122, 144, 144, 157, 161, 161, 172, 210, 216, 304, 304], "ζ = 1/2": [51, 51, 88, 88, 141, 149, 149, 153, 158, 158, 172, 208, 211, 304, 304]}}, "density_of_states": {"bin_width_cm-1": 20, "percent_of_modes": [0, 0, 2, 4, 11, 13, 18, 12, 13, 0, 6, 8, 0, 0, 0, 8, 5]}, "mean_frequency_cm-1": 163, "mean_frequency_by_element_cm-1": {"Pd": 136, "Ga": 145, "Al": 249}, "debye_temperature_of_the_mean_frequency_K": 312, "widest_gap_cm-1": 71, "branch_groups": [{"branches": 11, "range_cm-1": [0, 181], "kinetic_energy_percent": {"Pd": 49, "Ga": 41, "Al": 10}}, {"branches": 2, "range_cm-1": [208, 232], "kinetic_energy_percent": {"Ga": 73, "Pd": 25}}, {"branches": 2, "range_cm-1": [303, 327], "kinetic_energy_percent": {"Al": 91}}], "zero_point_energy_meV_per_atom": 30.2, "vibrational_free_energy_meV_per_atom": {"50 K": 30, "100 K": 26, "200 K": 6, "298 K": -24, "600 K": -160, "1000 K": -400}, "vibrational_entropy_J_per_K_mol_atoms": {"50 K": 3.3, "100 K": 11.6, "200 K": 25.1, "298 K": 34.2, "600 K": 51.1, "1000 K": 63.7}, "isochoric_heat_capacity_J_per_K_mol_atoms": {"50 K": 7.6, "100 K": 16.3, "200 K": 22.0, "298 K": 23.5, "600 K": 24.6, "1000 K": 24.8}, "isochoric_specific_heat_at_298_K_J_per_g_K": 0.31, "mean_on_site_force_constant_N_per_m": {"Pd": 133, "Ga": 98, "Al": 110}, "rms_displacement_along_one_axis_at_298_K_Å": {"Pd": 0.078, "Ga": 0.089, "Al": 0.094}, "rms_displacement_along_one_axis_at_0_K_Å": {"Pd": 0.037, "Ga": 0.044, "Al": 0.055}, "rms_displacement_by_axis_at_298_K_Å": {"Pd": {"c": 0.075, "perpendicular to c": 0.079}, "Ga": {"c": 0.071, "perpendicular to c": 0.097}, "Al": {"c": 0.122, "perpendicular to c": 0.076}}}, "ground_state": {"method": "r²SCAN", "program": "dft", "energy_above_hull_meV_per_atom": 11, "magnetic_order": "none"}, "notes_on_the_results": {"notes": ["The zone's boundary is listed only where a wave doubles the cell. The softest mode there has 74% of its kinetic energy on Pd and 18% on Ga, and moves the atoms mostly perpendicular to c."]}, "run_times": {"this_property": ["r²SCAN single point (5 atoms, 1,152 k-points): 13 s on 4 vCPUs (Intel Xeon).", "r²SCAN single point, 66 runs: from 15 s (5 atoms, 1,152 k-points) to 2.0 min (20 atoms, 288 k-points) on 16 vCPUs, summing to 71 min.", "phonopy, phonon spectrum and thermal properties from given force constants (5 atoms): 2 s on 4 vCPUs (AMD EPYC).", "phonopy, phonon density of states from given force constants (5 atoms): 2 s on 4 vCPUs (AMD EPYC).", "phonopy, phonon dispersion from given force constants (5 atoms): 2 s on 4 vCPUs (AMD EPYC).", "Together these used 19 vCPU-hours."]}}